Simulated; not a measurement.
{"formula": "K3CrW2O9", "space_group": "P-3m1", "property": "relaxed structure and formation energy", "method": {"name": "r²SCAN+U (U = 1 eV on Cr and 3 eV on W)", "program": "dft", "known_error": "On oxides and halides with a U in our tests, it missed measured formation enthalpies by 0.03 eV per atom and volumes by 1% on average. Its competing phases and elements may have used any of our builds. Put on one zero, their energies agreed within 0.13 meV per atom in nine of ten, but about one magnetic run in fifty ended in another state."}, "notes": ["A learned potential took the relaxation's first steps, and DFT finished it. No distortion of lower symmetry was looked for, except any that an order of spins or orbitals brings, so the crystal may be unstable against one.", "The values with spin–orbit coupling rest on a further run, with no atom moved and the spins started along c. All the others leave it out.", "The hull is built from a list of measured and predicted phases of these elements, in the same method. Most of those were relaxed by a learned potential and then loosely by DFT, which in a few left the potential's cell as it was.", "The energies of the metals with a U, and of O₂, F₂ and Cl₂, each have a shift that is fitted to measured formation enthalpies.", "A label such as K1 counts that element's sites, in the structure's order.", "The formation energy is relative to bcc K, Cr's fitted energy, W's fitted energy and O₂'s fitted energy.", "Our list of phases has no other structure of this formula, so none was compared.", "Its gap is called direct or indirect in the zone of the magnetic cell, which is twice as large as the crystal's primitive cell and folds its bands.", "The formation energy isn't corrected for spin–orbit coupling.", "In our tests on oxides, the gap in r²SCAN with a U missed measured ones by 0.5 eV on average, and was about as often too wide as too narrow.", "With spin–orbit coupling a gap in r²SCAN+U is usually too narrow, so it needn't be nearer the real one than the gap without.", "r²SCAN+U can choose the wrong magnetic order, or give one to a crystal that really has none."], "caution": "Some of these results are doubtful; see the notes after them.", "structure": {"cell": {"a": 5.524, "c": 6.773}, "sites": [["K", "1a", 0, 0, 0], ["K", "2d", "1/3", "2/3", 0.3326], ["Cr", "1b", 0, 0, 0.5], ["W", "2d", "1/3", "2/3", 0.8211], ["O", "3e", 0.5, 0, 0], ["O", "6i", 0.17, 0.83, 0.6716]], "relaxed_in": "r²SCAN+U (U = 1 eV on Cr and 3 eV on W)", "before_relaxation": {"source": "a calculated one from the Alexandria database", "space_group": "P-3m1", "cell": {"a": 5.627, "c": 6.907}, "sites": [["K", "1a", 0, 0, 0], ["K", "2d", "1/3", "2/3", 0.3342], ["Cr", "1b", 0, 0, 0.5], ["W", "2d", "1/3", "2/3", 0.8228], ["O", "3e", 0.5, 0, 0], ["O", "6i", 0.17, 0.83, 0.6727]]}}, "values": {"formation_energy_eV_per_atom": -2.304, "energy_above_hull_meV_per_atom": 23, "band_gap_eV": 2.25, "gap_is_direct": false, "least_direct_gap_eV": 2.41, "density_g_per_cm3": 6.32, "volume_Å3_per_atom": 11.93, "magnetic_order": "antiferromagnetic", "kind_of_order_is_decided_in_this_method": true, "net_moment_μB_per_formula_unit": 0.0, "band_gap_with_spin_orbit_eV": 2.13, "dimensions_of_bonding": 3, "is_polar": false, "nearest_neighbours_Å": {"W–O": 1.86, "Cr–O": 2.0, "K–O": 2.76}, "neighbours": {"K1": "12 O at 2.76 Å [KO₁₂ cuboctahedron]", "K2": "12 O (9 at 2.76 and 3 at 2.78 Å) [KO₁₂ cuboctahedron]", "Cr": "6 O at 2.00 Å [CrO₆ octahedron]", "W": "6 O (3 at 1.86 and 3 at 2.00 Å) [WO₆ octahedron, angles 87 to 93°]", "O1": "2 W at 2.00 Å (180° apart) and 4 K at 2.76 Å", "O2": "1 W at 1.86 Å, 1 Cr at 2.00 Å (W–O–Cr 177°) and 4 K (3 at 2.76 and 1 at 2.78 Å)"}, "shortest_distances_of_other_pairs_Å": {"K–W": 3.31, "K–Cr": 3.38, "Cr–W": 3.86, "K–K": 3.9}, "lowest_mixture_of_other_formulas": [{"formula": "K2WO4", "space_group": "C2/m", "share_of_atoms": 0.467, "formation_energy_eV_per_atom": -2.314, "structure_is_from": "the Materials Project"}, {"formula": "K2W2O7", "space_group": "P2_1/c", "share_of_atoms": 0.367, "formation_energy_eV_per_atom": -2.32, "structure_is_from": "the Materials Project"}, {"formula": "Cr2O3", "space_group": "R-3c", "share_of_atoms": 0.167, "formation_energy_eV_per_atom": -2.375, "structure_is_from": "the Materials Project"}], "energy_above_that_mixture_meV_per_atom": 23}, "notes_on_the_results": {"notes": ["Through its 6 O, Cr shares corners with 6 W. Through its 6 O, W shares corners with 3 Cr and 3 W (W–O–W 180°). That count leaves out K.", "A non-collinear magnetic order, of which none was calculated, is likely to be lower.", "Occupations of the d shells' natural orbitals, out of 1 for each spin, with U = 1 eV on Cr and 3 eV on W: Cr, majority 0.97 × 3, 0.29 × 2 and minority 0.23 × 2, 0.10 × 3; W, majority 0.38 × 2, 0.37, 0.36 × 2 and minority 0.38 × 2, 0.36, 0.35, 0.34."]}, "run_times": {"relaxation_and_ground_state": ["The learned potential PET-OMat, first guess at the structure, which DFT may not use (15 atoms): 8 s on 4 vCPUs (AMD EPYC).", "r²SCAN+U single point, 6 runs: from 12 s (15 atoms, 36 k-points, light settings) to 45 s (30 atoms, 24 k-points, spin-polarised, light settings) on 4 vCPUs (Intel Xeon), summing to 2.6 min.", "r²SCAN+U single point, 3 runs (spin-polarised): from 12 s (15 atoms, 288 k-points) to 15 s (30 atoms, 120 k-points) on 16 vCPUs, summing to 40 s.", "r²SCAN+U relaxation, 2 runs (spin-polarised): 12 s (15 atoms, 4×4×4 k-mesh, 6 steps) and 32 s (30 atoms, 24 k-points, 5 steps) on 16 vCPUs (Intel Xeon).", "r²SCAN+U single point with band energies, 3 runs (30 atoms, spin-polarised): from 18 s (18 k-points, bands at 12 k-points) to 70 s (120 k-points, bands at 75 k-points) on 16 vCPUs (Intel Xeon), summing to 1.9 min.", "r²SCAN+U+SOC single point with band energies, 2 runs (30 atoms, 18 k-points): 35 s (bands at 12 k-points) and 47 s (with a search for the band edges over many further k-points) on 16 vCPUs (Intel Xeon).", "Together these used 85 vCPU-minutes."]}}